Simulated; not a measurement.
{"formula": "Cu2Pt3O8", "space_group": "P-1", "property": "effective masses", "method": {"name": "r²SCAN without spin–orbit coupling or phonons, as the bare bands' conductivity masses, averaged over each edge's carriers at 300 K", "program": "The DFT code and BoltzTraP2 26.3.1"}, "notes": ["A carrier's mass is the harmonic mean over directions.", "The distance to the next band is the least at one k-point, among the states within 0.1 eV of the edge.", "Spin–orbit coupling on its heavy atoms can change the masses markedly.", "The moments are held in their order, which a real crystal may have lost at 300 K. Another order, even of nearly the same energy, can halve or double a heavy mass.", "Coordinates of k are in the reciprocal axes of the conventional cell.", "The remaining notes are on the crystal's structure and ground state.", "r²SCAN binds monovalent Cu in oxides too weakly against divalent Cu and the metal, by about 0.1 eV for each Cu atom in our test against measurement. So it makes Cu₂O unstable against CuO and Cu, though the real one is stable.", "r²SCAN can choose the wrong magnetic order, or give one to a crystal that really has none."], "caution": "Some of these results are doubtful; see the notes after them.", "values": {"electron_mass_mₑ": 9.2, "electron_masses_by_direction_mₑ": {"at 18° from [1−10]": 5.0, "at 17° from [111]": 11, "at 16° from the normal to the ab plane": 26}, "electron_density_of_states_mass_mₑ": 12, "effective_density_of_conduction_states_at_300_K_per_cm3": 1.1e+21, "conduction_bottom_at": "near k = (0.1, 0.1, −0.27)", "distance_to_the_next_conduction_band_of_its_spin_eV": 1.09, "hole_mass_mₑ": 4.0, "hole_masses_by_direction_mₑ": {"at 15° from the normal to the ac plane": 2.2, "at 6° from the normal to the bc plane": 6.2, "at 11° from c": 7.9}, "hole_density_of_states_mass_mₑ": 6.2, "effective_density_of_valence_states_at_300_K_per_cm3": 3.9e+20, "valence_top_at": "near k = (0.3, 0.01, 0.5)", "distance_to_the_next_valence_band_of_its_spin_eV": 0.2}, "structure": {"cell": {"a": 5.244, "b": 5.286, "c": 5.947, "alpha": 85.29, "beta": 66.23, "gamma": 82.05}, "sites": [["Cu", "2i", 0.2956, 0.0634, 0.3257], ["Pt", "1a", 0, 0, 0], ["Pt", "2i", 0.2489, 0.4945, 0.7444], ["O", "2i", 0.0813, 0.8477, 0.6706], ["O", "2i", 0.13, 0.6414, 0.0825], ["O", "2i", 0.3701, 0.3867, 0.4011], ["O", "2i", 0.3723, 0.1439, 0.8471]], "relaxed_in": "r²SCAN", "starting_structure": "a calculated one from the Alexandria database"}, "ground_state": {"method": "r²SCAN", "program": "dft", "energy_above_hull_meV_per_atom": 74, "magnetic_order": "antiferromagnetic"}, "notes_on_the_results": {"notes": ["HSE06 puts the valence top at zone-boundary point k = (0.5, 0, 0.5), so the holes' masses may differ from these.", "The gap of these bands, 0.55 eV, is well under HSE06's, 2.29, but HSE06 can overstate the gaps of such compounds, so either may be the nearer.", "The remaining notes are on the crystal's structure and ground state.", "The crystal's relaxation began in space group C2/m with 13 atoms in the primitive cell, and didn't keep that symmetry.", "Against the structure on which the magnetic orders were first compared, the lowest one's relaxation strains the crystal by up to 8.7% and shifts atoms by up to 0.23 Å.", "Without a U, the gap in r²SCAN of a compound with moments on an open d shell can be several times too narrow."], "on_the_method": {"known_error": "We have no test on magnets or on bands as narrow as its electrons' and holes', whose masses depend strongly on the functional, and whose real carriers often hop as small polarons."}}, "run_times": {"this_property": ["r²SCAN single point with band energies, 6 runs (13 atoms, 252 k-points, spin-polarised): from 19 s (bands at 2 k-points) to 56 s (bands at 320 k-points) on 16 vCPUs, summing to 3.5 min.", "BoltzTraP2, band interpolation and Boltzmann transport (13 atoms, 8 bands, 634 irreducible k-points): 14 s on 4 vCPUs (Intel Xeon).", "Together these used 57 vCPU-minutes."]}}